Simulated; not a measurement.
{"formula": "Sc3CoAg2", "space_group": "Cmmm", "property": "magnetic moments under pressure", "method": {"name": "r²SCAN, from cells of slightly less and more volume with the shape and atoms relaxed, at 0 K", "program": "dft", "known_error": "In our tests of r²SCAN on three strongly magnetic metals, the net moment's fall with pressure was within 12% of the measured one in two of them, but three times too small in YFe₂, and in 29 crystals whose d ln m/d ln V was 1 or more, another meta-GGA found no magnetic order in half, and typically differed by a factor of two in the rest."}, "notes": ["The remaining notes are on the crystal's structure and ground state.", "r²SCAN puts the magnetic metals Cr, Fe and Co too low in energy beside many of their compounds, so one that has been made can seem unstable, most of all where that element is among its competing phases.", "r²SCAN can give a metal moments that are too large, or that the real one lacks, and can choose the wrong order."], "structure": {"cell": {"a": 4.673, "b": 13.994, "c": 6.807}, "sites": [["Sc", "4k", 0, 0, 0.2364], ["Sc", "8n", 0, 0.3273, 0.2297], ["Co", "4i", 0, 0.1654, 0], ["Ag", "2b", 0.5, 0, 0], ["Ag", "2c", 0.5, 0, 0.5], ["Ag", "4j", 0, 0.164, 0.5]], "relaxed_in": "r²SCAN", "starting_structure": "a calculated one from the Alexandria database"}, "values": {"log_moment_slope_with_log_volume": 1.01, "hydrostatic_bulk_modulus_GPa": 90.7}, "ground_state": {"method": "r²SCAN", "program": "dft", "energy_above_hull_meV_per_atom": 29, "magnetic_order": "antiferromagnetic"}, "notes_on_the_results": {"notes": ["With 2% less and more volume (steps of 0.02 in ln V), and the shape and atoms relaxed, in the same magnetic order, the pressure changes by +1.89 and −1.73 GPa, which is a bulk modulus of 90.7 GPa. Each 1% of volume changes a by 0.32%, b by 0.32% and c by 0.36%.", "The integral of the spin density's size, which is 0.43 μB per atom, changes by −2.07% when squeezed and by +1.96% when stretched, so d ln m/d ln V is 1.01."]}, "run_times": {"this_property": ["r²SCAN relaxation in a fixed cell, 8 runs (24 atoms, 192 k-points, spin-polarised): from 33 s (1 step) to 4.3 min (4 steps) on 16 vCPUs, summing to 23 min."]}}